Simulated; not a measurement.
{"material": "amorphous SiO₂/largely crystalline HfO₂ with an oxide layer of 75% Ga and 25% Ba", "family": "dipole layers between amorphous silica and largely crystalline hafnia", "design": {"dopant": "Ga", "codopant": "Ba", "share": 25}, "added_cations_1e14_per_cm2": {"Ba": 1.81, "Ga": 5.44}, "method": "Learned potentials made this structure. NEP89 quenched the two films, and PET-MAD relaxed them, and then, with every mass set to 25 u, melted the middle of the stack at 5000 K, held it at 3200 K for 4.5 ps, cooled it to 1400 K in 9 ps and then to 100 K, and relaxed it. r²SCAN at 500 eV (PAW, Γ point, dipole correction) then relaxed it for up to 12 steps, towards 0.12 eV/Å. Atoms tagged 0 stayed where the potentials put them, and those tagged 2 moved as one body. The undoped stacks' and crystalline oxides' values were calculated beforehand in the DFT code, with the same PAW files. A threshold shift is the vacuum step of a blank, which is the same stack with a layer of HfO₂, less this stack's.", "check_against_measurements": "This method missed its check: for six elements, differences between mean shifts were 0.32 V off, where 0.25 was allowed and predicting no change gives 0.44. That supports a large change's direction, and not its size. The other quantities are unchecked. No measured shift was compared for Ba. No measured shift was compared for Ga.", "limits": "There is no silicon channel, gate metal or fixed charge, and the layer was put at the interface by hand. The potentials have no explicit long-range electrostatics. PET-MAD's energies favour large dipoles more than r²SCAN's do, so it probably exaggerates differences between layers. The slab's free faces can set its gap. The melt's height is fixed by an assumed volume for each oxide, which the added thickness mostly repeats.", "note": "This is one small glass. Its step scatters from glass to glass by 0.6 to 1.2 V, depending on the layer, so only the mean of many is a prediction. A state's shares are as the DFT code divides it among the atoms, and another division would give other shares.", "zero_of_the_shifts": "The blank only adds HfO₂ to HfO₂, which should shift nothing, yet its vacuum step lies 0.26 ± 0.05 V from that of the stack with no layer, for an unknown cause. So the zero of these shifts is unsure by about that much, and those from the blank were mostly more negative than the measured ones.", "threshold_shift_of_all_cells_V": {"mean": -0.39, "standard_error": 0.079, "cells": 128, "mean_from_the_stack_with_no_layer": -0.126}, "r2SCAN": {"vacuum_step_hafnia_less_silica_eV": -2.729, "slab_gap_eV": 3.28, "highest_filled_state_shares": {"O": 0.96, "Si": 0.03, "Hf": 0.0, "Ba": 0.0, "Ga": 0.01}, "lowest_empty_state_shares": {"O": 0.44, "Si": 0.0, "Hf": 0.43, "Ba": 0.01, "Ga": 0.12}, "threshold_shift_V": 1.347, "largest_force_left_eV_per_angstrom": 0.116, "dopants": {"Ba": {"effective_coordination_number": 6.19, "oxygen_bond_angstrom": 2.82, "share_of_its_oxygens_on_Si": 0.43, "share_of_its_oxygens_on_Hf": 0.57}, "Ga": {"effective_coordination_number": 3.89, "oxygen_bond_angstrom": 1.854, "share_of_its_oxygens_on_Si": 0.45, "share_of_its_oxygens_on_Hf": 0.55}}, "Si_O_Si_bridges": 42, "oxygens_on_one_Si": 12, "O_O_bonds": 0}, "structure_from_the_learned_potentials": {"cell_angstrom": [10.5, 10.5, 29.0], "elements": "O O O O O O O O Si O Si O O O Si O Si O O Si O Si O O Si Si Si O O O Si O O O Si O Si O O O Si O O O O O O O O Si Si Si Si O Si O O O O Si O O Si O Si O Si O O O Si Si Hf O O Hf Hf O O O O Hf O O O O O Hf O Hf O O O O Hf O O Hf O Hf O Hf O O O O O O Hf O O O O Hf Hf Hf O Hf O O Hf O O O Hf O Hf O O O Hf Hf O O Hf O Hf O O O Hf O Hf O O O O O O O O Ba Ga Ga Ga O O Ga O Ba O Ga Ga", "tags": "0010101011011011001010000001111001010101011010001010001011110011101010112121222212122121111211212112121222112222121121221121221221221121111212111111111111111111111", "positions_angstrom": [[5.346, 7.885, 5.55], [6.791, 5.822, 5.951], [3.531, 9.536, 13.762], [0.037, 2.566, 6.766], [10.342, 9.536, 11.452], [3.437, 4.273, 8.185], [8.069, 7.416, 15.275], [1.665, 0.792, 5.798], [2.037, 9.574, 12.984], [7.792, 2.279, 10.114], [1.586, 2.216, 6.56], [7.304, 4.805, 10.042], [9.376, 5.656, 13.444], [2.336, 8.826, 7.297], [7.365, 0.815, 9.597], [1.804, 3.738, 9.856], [7.77, 0.373, 6.399], [4.191, 5.452, 5.927], [8.151, 3.635, 12.349], [1.474, 7.513, 7.773], [8.037, 8.26, 12.095], [8.383, 5.905, 6.22], [7.542, 0.557, 7.994], [5.347, 9.317, 7.747], [9.937, 8.491, 6.01], [5.214, 8.133, 8.861], [2.143, 9.734, 5.936], [9.519, 2.256, 18.325], [6.456, 6.391, 12.427], [3.946, 8.367, 9.784], [9.598, 4.154, 12.978], [5.153, 6.782, 7.946], [8.458, 3.424, 8.086], [1.798, 2.276, 17.856], [2.932, 2.97, 9.0], [1.763, 0.567, 12.487], [5.375, 6.476, 6.349], [5.401, 8.793, 12.035], [8.534, 5.994, 7.846], [1.97, 10.098, 9.778], [9.028, 3.075, 6.588], [5.778, 0.735, 9.942], [9.891, 4.652, 9.775], [8.937, 9.77, 6.1], [8.82, 10.364, 13.449], [9.098, 7.178, 5.474], [3.725, 9.862, 5.494], [1.899, 6.135, 6.993], [10.475, 1.972, 10.347], [8.52, 4.809, 8.956], [6.567, 7.768, 11.565], [2.922, 4.879, 6.754], [5.168, 9.394, 6.118], [10.449, 7.977, 7.465], [4.984, 9.892, 13.105], [0.84, 8.941, 5.231], [6.438, 7.832, 9.93], [0.368, 4.008, 12.014], [4.793, 0.866, 12.395], [0.53, 2.793, 15.222], [6.382, 10.398, 5.685], [2.355, 1.893, 7.947], [2.403, 8.615, 10.204], [3.777, 2.228, 10.136], [7.255, 3.492, 11.007], [8.192, 1.866, 5.891], [4.998, 1.675, 10.995], [2.261, 3.598, 5.962], [1.631, 7.423, 9.378], [8.988, 4.465, 5.736], [0.36, 3.532, 10.471], [8.846, 9.665, 11.937], [3.916, 2.42, 23.344], [6.362, 2.552, 18.222], [2.627, 4.173, 23.714], [2.797, 5.965, 19.597], [1.251, 4.172, 22.244], [0.128, 9.422, 21.947], [7.908, 5.915, 21.753], [7.903, 9.417, 21.752], [6.861, 0.654, 16.412], [3.913, 9.42, 23.344], [0.25, 1.223, 15.703], [5.382, 5.921, 21.946], [5.067, 7.67, 23.765], [6.692, 4.27, 20.038], [2.654, 9.42, 21.761], [5.306, 4.357, 18.131], [4.455, 3.7, 16.524], [0.108, 4.161, 18.304], [4.207, 9.356, 18.116], [7.872, 7.668, 23.705], [6.976, 0.679, 20.03], [7.2, 4.892, 15.109], [1.25, 7.673, 22.245], [9.216, 7.62, 19.364], [2.622, 0.67, 23.715], [2.851, 9.508, 19.635], [3.96, 7.69, 19.928], [3.918, 5.92, 23.342], [9.571, 10.311, 19.228], [6.502, 4.171, 22.239], [6.734, 7.574, 20.08], [10.313, 7.672, 23.769], [5.069, 4.17, 23.766], [2.624, 7.673, 23.717], [9.383, 9.766, 16.425], [1.443, 4.136, 20.017], [9.161, 9.42, 23.336], [2.658, 5.924, 21.76], [0.131, 2.422, 21.948], [5.377, 9.422, 21.949], [3.907, 4.062, 19.51], [9.163, 2.421, 23.337], [5.501, 0.613, 17.88], [0.042, 0.527, 17.716], [5.064, 0.671, 23.768], [2.708, 2.337, 19.688], [7.871, 0.673, 23.701], [10.311, 0.671, 23.765], [8.01, 9.338, 19.698], [5.578, 8.046, 16.323], [7.874, 4.173, 23.714], [6.695, 5.967, 17.941], [6.494, 0.672, 22.236], [7.905, 2.429, 21.753], [7.121, 9.227, 15.835], [0.134, 5.923, 21.952], [10.316, 4.169, 23.767], [1.361, 9.268, 18.026], [1.248, 0.672, 22.243], [9.163, 5.919, 23.339], [1.074, 9.16, 14.259], [9.125, 5.513, 17.738], [6.497, 7.672, 22.235], [4.125, 1.004, 16.524], [5.395, 7.697, 18.394], [6.095, 9.956, 14.251], [1.517, 7.754, 20.171], [2.656, 2.418, 21.762], [8.072, 5.862, 19.582], [5.379, 2.422, 21.948], [7.896, 2.538, 19.589], [1.541, 0.652, 20.103], [2.105, 2.834, 14.88], [9.211, 4.213, 19.872], [4.097, 6.126, 17.988], [2.274, 8.435, 11.832], [1.232, 6.098, 18.229], [9.873, 3.023, 14.117], [8.061, 10.355, 10.681], [3.004, 8.307, 15.964], [3.088, 2.479, 16.354], [0.841, 0.488, 10.879], [10.11, 10.185, 14.736], [4.073, 0.901, 19.52], [5.791, 3.02, 11.535], [0.402, 7.736, 18.697], [0.227, 3.869, 16.373], [6.394, 2.439, 14.598], [6.845, 9.274, 18.071], [7.942, 5.914, 16.4], [7.676, 6.206, 13.777]]}, "structure_after_r2SCAN": {"cell_angstrom": [10.5, 10.5, 29.0], "elements": "O O O O O O O O Si O Si O O O Si O Si O O Si O Si O O Si Si Si O O O Si O O O Si O Si O O O Si O O O O O O O O Si Si Si Si O Si O O O O Si O O Si O Si O Si O O O Si Si Hf O O Hf Hf O O O O Hf O O O O O Hf O Hf O O O O Hf O O Hf O Hf O Hf O O O O O O Hf O O O O Hf Hf Hf O Hf O O Hf O O O Hf O Hf O O O Hf Hf O O Hf O Hf O O O Hf O Hf O O O O O O O O Ba Ga Ga Ga O O Ga O Ba O Ga Ga", "tags": "0010101011011011001010000001111001010101011010001010001011110011101010112121222212122121111211212112121222112222121121221121221221221121111212111111111111111111111", "positions_angstrom": [[5.346, 7.885, 5.55], [6.791, 5.822, 5.951], [3.489, 9.548, 13.779], [0.037, 2.566, 6.766], [10.337, 9.526, 11.453], [3.437, 4.273, 8.185], [7.915, 7.522, 15.199], [1.665, 0.792, 5.798], [2.004, 9.62, 12.973], [7.767, 2.274, 10.13], [1.586, 2.216, 6.56], [7.259, 4.809, 9.987], [9.32, 5.731, 13.407], [2.336, 8.826, 7.297], [7.359, 0.813, 9.584], [1.806, 3.732, 9.88], [7.77, 0.373, 6.399], [4.191, 5.452, 5.927], [8.065, 3.733, 12.3], [1.474, 7.513, 7.773], [8.004, 8.276, 12.096], [8.383, 5.905, 6.22], [7.542, 0.557, 7.994], [5.347, 9.317, 7.747], [9.937, 8.491, 6.01], [5.214, 8.133, 8.861], [2.143, 9.734, 5.936], [9.323, 2.435, 18.256], [6.386, 6.418, 12.363], [3.946, 8.363, 9.791], [9.506, 4.223, 12.929], [5.153, 6.782, 7.946], [8.458, 3.424, 8.086], [1.649, 2.341, 17.731], [2.932, 2.97, 9.0], [1.741, 0.608, 12.465], [5.375, 6.476, 6.349], [5.376, 8.829, 12.048], [8.534, 5.994, 7.846], [1.951, 10.094, 9.762], [9.028, 3.075, 6.588], [5.776, 0.72, 9.95], [9.876, 4.657, 9.794], [8.937, 9.77, 6.1], [8.784, 10.418, 13.384], [9.098, 7.178, 5.474], [3.725, 9.862, 5.494], [1.899, 6.135, 6.993], [10.454, 1.98, 10.34], [8.52, 4.809, 8.956], [6.532, 7.81, 11.54], [2.922, 4.879, 6.754], [5.168, 9.394, 6.118], [10.449, 7.977, 7.465], [4.923, 9.932, 13.096], [0.84, 8.941, 5.231], [6.447, 7.884, 9.916], [0.312, 4.016, 12.026], [4.712, 0.888, 12.372], [0.362, 2.894, 15.155], [6.382, 10.398, 5.685], [2.355, 1.893, 7.947], [2.399, 8.617, 10.195], [3.753, 2.198, 10.119], [7.196, 3.512, 10.96], [8.192, 1.866, 5.891], [4.974, 1.667, 10.971], [2.261, 3.598, 5.962], [1.631, 7.417, 9.38], [8.988, 4.465, 5.736], [0.352, 3.534, 10.478], [8.832, 9.672, 11.902], [3.663, 2.609, 23.224], [6.146, 2.764, 18.09], [2.374, 4.362, 23.594], [2.547, 6.157, 19.482], [0.997, 4.361, 22.125], [-0.125, 9.612, 21.828], [7.655, 6.105, 21.634], [7.649, 9.606, 21.633], [6.776, 0.793, 16.382], [3.66, 9.609, 23.225], [0.111, 1.325, 15.649], [5.128, 6.11, 21.827], [4.814, 7.86, 23.646], [6.445, 4.456, 19.937], [2.401, 9.61, 21.642], [5.063, 4.547, 18.019], [4.156, 3.98, 16.429], [-0.147, 4.338, 18.213], [3.993, 9.55, 17.967], [7.619, 7.858, 23.586], [6.75, 0.866, 19.897], [7.034, 4.996, 15.022], [0.996, 7.862, 22.126], [8.984, 7.784, 19.239], [2.368, 0.86, 23.596], [2.64, 9.696, 19.487], [3.708, 7.894, 19.814], [3.665, 6.109, 23.222], [9.355, 10.467, 19.112], [6.248, 4.361, 22.12], [6.494, 7.754, 19.979], [10.06, 7.862, 23.65], [4.816, 4.36, 23.647], [2.371, 7.862, 23.598], [9.251, 9.856, 16.361], [1.199, 4.314, 19.889], [8.908, 9.609, 23.217], [2.405, 6.113, 21.641], [-0.122, 2.612, 21.828], [5.124, 9.612, 21.83], [3.664, 4.252, 19.399], [8.91, 2.611, 23.218], [5.343, 0.791, 17.769], [-0.09, 0.705, 17.659], [4.811, 0.861, 23.649], [2.504, 2.508, 19.567], [7.618, 0.862, 23.582], [10.058, 0.861, 23.646], [7.801, 9.51, 19.592], [5.416, 8.174, 16.226], [7.621, 4.363, 23.595], [6.46, 6.138, 17.844], [6.241, 0.862, 22.117], [7.652, 2.619, 21.634], [7.021, 9.351, 15.795], [-0.12, 6.113, 21.833], [10.062, 4.359, 23.648], [1.171, 9.43, 17.921], [0.995, 0.861, 22.124], [8.91, 6.109, 23.22], [1.018, 9.217, 14.243], [8.881, 5.641, 17.654], [6.244, 7.861, 22.116], [4.099, 1.292, 16.365], [5.165, 7.903, 18.283], [6.058, 10.092, 14.21], [1.26, 7.926, 20.062], [2.403, 2.608, 21.642], [7.827, 6.037, 19.482], [5.125, 2.612, 21.829], [7.665, 2.727, 19.471], [1.294, 0.842, 19.966], [1.916, 2.968, 14.751], [8.965, 4.394, 19.806], [3.854, 6.33, 17.892], [2.262, 8.47, 11.833], [1.003, 6.297, 18.101], [9.672, 3.098, 14.092], [8.074, 10.33, 10.625], [2.83, 7.938, 15.768], [2.913, 2.644, 16.217], [0.818, 0.489, 10.852], [10.041, 10.239, 14.691], [3.859, 1.072, 19.418], [5.745, 3.025, 11.506], [0.171, 7.938, 18.567], [0.095, 3.989, 16.304], [6.275, 2.517, 14.517], [6.646, 9.418, 17.979], [7.692, 6.05, 16.32], [7.613, 6.282, 13.7]]}, "run_times": ["melt and quench of 2 cells with the learned potential PET-MAD, 64 runs (163 atoms): 2,168 to 7,586 s each on 4 vCPUs (AMD EPYC, Intel Xeon).", "r²SCAN relaxation, 128 runs (163 atoms): 116 to 710 s each on 16 vCPUs (AMD EPYC, Intel Xeon).", "HSE06 single point, 4 runs (163 atoms): 454 to 679 s each on 16 vCPUs (AMD EPYC)."]}